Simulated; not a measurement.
{"formula": "KNaNdTaO5", "space_group": "P4/nmm", "property": "point defect", "of": {"defect": "Ta vacancy"}, "method": {"name": "r²SCAN supercell at one k-point, searched from several starting structures in PBEsol, corrected for its size, and set against HSE06's band edges", "program": "VASP 6.6.1, with our DFT code for the band edges and the permittivity, and pydefect 0.10.1 for the correction"}, "notes": ["Charges from +3 to −5 were calculated, in a supercell of 72 atoms whose images lie 11.5 Å apart. There, at one mean-value k-point, away from Γ, VASP relaxed 70 defect structures with PBEsol, and then, with r²SCAN, the best at each charge that the defect held. A relaxation stops, often at its first step in the second functional, once it is predicted to gain under 4 meV more in the first or 8 meV in the second, and that gain is counted. One that runs out of steps may have up to 50 meV left. The size correction (after Kumagai and Oba) uses a static permittivity of 11.9 to 12.9 by axis.", "Only the nearest neighbours are listed, so longer bonds may be left out.", "The remaining notes are on the crystal's structure and ground state.", "Nd is calculated as trivalent, with its 4f electrons held in the core, so their moment and levels are left out. Its PAW file is pslibrary's, regenerated with an added f projector that was set by agreement with VASP.", "The gap in r²SCAN is usually too narrow, but the 4f levels that are left out, above all Pr's and Tb's, can really lie inside a wide gap, and make the real one narrower still.", "The ground state's values with spin–orbit coupling are our DFT code's without it, plus the changes that VASP finds in r²SCAN, since our DFT code can't add it with our PAW files that hold 4f electrons in the core."], "caution": "Some of these results are doubtful; see the notes after them.", "structure": {"origin_choice": 2, "cell": {"a": 5.742, "c": 8.246}, "sites": [["K", "2a", 0.75, 0.25, 0], ["Na", "2c", 0.25, 0.25, 0.2409], ["Nd", "2b", 0.75, 0.25, 0.5], ["Ta", "2c", 0.25, 0.25, 0.7431], ["O", "2c", 0.25, 0.25, 0.9664], ["O", "8j", 0.0201, 0.0201, 0.6726]], "relaxed_in": "r²SCAN", "starting_structure": "a calculated one from the Materials Project"}, "values": {"stable_charges": null, "transition_levels": null, "formation_energy_with_fermi_level_at_valence_band_top_eV": null, "formation_energy_with_fermi_level_in_mid_gap_eV": null}, "ground_state": {"method": "r²SCAN", "program": "our DFT code", "energy_above_hull_meV_per_atom": 0, "magnetic_order_without_4f_moments": "none"}, "notes_on_the_results": {"notes": ["The band edges are HSE06's, by our DFT code, 5.0 eV apart. Aligned by the mean electrostatic potential, HSE06's valence-band top lies 0.72 eV below r²SCAN's, and its conduction-band bottom 0.30 eV above r²SCAN's, whose gap is 3.95 eV with the supercell's settings. These values leave out spin–orbit coupling, which hardly changes the ground state's gap. The 4f electrons of Nd are held in the core, so any band edge, level or trapping that they would bring is left out. Unless it is said below, a deep level stays put while those edges move, so its depth changes by that edge's shift.", "The defect's levels aren't settled, since at a charge of +3, +1, −1, −3 and −4 a run didn't finish or didn't settle.", "The study goes on without counting those runs of the defect, so none of the numbers below is settled. As the Fermi level rises through the gap, the defect's charge goes from +3 to +2, then 0, then −1, then −2, then −4, then −5. (+3/+2) lies 0.45 eV above the valence-band top and 4.52 eV below the conduction-band bottom. (+2/0) lies 1.63 eV above the valence-band top and 3.34 eV below the conduction-band bottom. It takes more than one electron at once, but there the charge +1 lies 0.00 eV higher, so near that a negative U isn't shown. (0/−1) lies 2.09 eV above the valence-band top and 2.88 eV below the conduction-band bottom. (−1/−2) lies 2.32 eV above the valence-band top and 2.65 eV below the conduction-band bottom. (−2/−4) lies 3.12 eV above the valence-band top and 1.85 eV below the conduction-band bottom. It takes more than one electron at once, but there the charge −3 lies 0.10 eV higher, so near that a negative U isn't shown. (−4/−5) lies 4.07 eV above the valence-band top and 0.90 eV below the conduction-band bottom.", "At a charge of −5, its 5 nearest O (at first 1.84 to 1.96 Å away) move about 0.4 Å outwards. At a charge of −4, with one unpaired electron and 91% of the atoms' spin on one O, its 5 nearest O (at first 1.84 to 1.96 Å away) move about 0.3 Å outwards. At a charge of −2, with one unpaired electron and 93% of the atoms' spin on two O, one O atom nearby moves 1.5 Å, and then has 1 O at 1.36 Å. At a charge of −1, one O atom nearby moves 1.6 Å, and then has 2 O at 1.46 to 1.51 Å. At a charge of 0, with one unpaired electron and 95% of the atoms' spin on five O, one O atom nearby moves 1.6 Å, and then has 2 O at 1.40 Å.", "Formation energy, not settled: 4.45 eV with the Fermi level in mid-gap (1.30 eV at the valence-band top and −5.12 eV at the conduction-band bottom), under the conditions of growth that favour the defect most, with a chemical potential, counted from the element at 0 K, of −10.23 eV for Ta, in equilibrium with O₂ gas at 1000 K and 1 bar, solid Na₃TaO₄ (structure by analogy) and solid KNdO₂ from the Materials Project. Under the conditions that favour it least, it costs 10.23 eV more. Where the energy is below zero, the defect would form until it had moved the Fermi level.", "At a charge of −1 the defect can capture an electron from the conduction-band bottom, which frees 2.65 eV. Its luminescence isn't settled, since its levels aren't, so these numbers are only for information. The atoms then move, by 7.9 amu^½ Å in mass-weighted distance, and give 3.22 eV to phonons, which is more than that, so it gives off no light. Of that relaxation, 0.24 eV is the correction for the cell's size, mostly for the ions' polarisation beyond it. The motion and its forces are only those within the cell. By the forces that set off that motion, the phonons' mean energy is 26 meV, and so the Huang–Rhys factor is 126. The two states' parabolas cross 0.03 eV up, which is the classical barrier to capture without light. Any error in HSE06's gap passes into these energies.", "At a charge of +3, +1, −1, −3 and −4 at least one starting structure didn't settle, or rearranged the whole cell, and is left out. At a charge of −3 or above, the vacancy's holes can bond the anions around it in many ways. So further starting structures brought those anions together, or moved one towards the empty site. The most promising new structures, if any, were also relaxed in r²SCAN, and count where it finds them clearly lower. A still lower one isn't ruled out. At a charge of −5 the correction for the cell's size is 5.4 eV. It takes the charge as a point, and hasn't been tested here at so high a charge, so what rests on that state is less sure than usual."], "on_the_method": {"known_error": "This sort of defect wasn't checked systematically, but donors' levels deeper than 0.1 eV were 0.4 eV from measured ones on average, and anion vacancies' 0.6 eV; formation energies were 0.5 eV off for Schottky and Frenkel pairs, nearly all in halides, and a like calculation of neutral oxygen vacancies was 0.8 eV off."}}, "run_times": {"this_property": ["Our DFT code, r²SCAN single point (18 atoms, 36 k-points): 5 s on 4 vCPUs (AMD EPYC).", "Our DFT code, HSE06 single point (18 atoms, 32 k-points): 19 s on 16 vCPUs (AMD EPYC).", "Our DFT code, r²SCAN single point with band energies (18 atoms, 64 k-points, bands at 4 k-points): 15 s on 4 vCPUs (Intel Xeon).", "Our DFT code, r²SCAN DFPT Γ-point phonons, permittivity and Born charges with their ground state (18 atoms, 36 k-points): 2.6 min on 16 vCPUs (AMD EPYC).", "pydefect, finite-size charge corrections, 77 runs: 1 to 6 s each on 4 vCPUs, summing to 2.8 min.", "Its runs, timed or not, include those on the perfect crystal, and any on an element, but not those behind its hull of competing phases."]}}